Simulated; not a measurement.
{"formula": "Zr4CoAu", "space_group": "P4/mmm", "property": "electric field gradients and quadrupole couplings", "method": {"name": "r²SCAN", "program": "dft", "known_error": "These runs use the DFT code's usual PAW data, as the ground state did."}, "notes": ["The gradients are for atoms at rest. Vzz is the tensor's principal value of largest size. A coupling is the size of eQVzz/h, for the isotope's tabulated quadrupole moment Q (Stone, IAEA, INDC(NDS)-0833, 2021). A site's number counts its element's sites in the structure's order.", "Spin–orbit coupling is left out, which can move the gradients at and beside Au. In our tests it moved some heavy elements' by next to nothing, and Bi's in Bi₂Se₃ by over half.", "The gradients are those of the magnetic state, whose order, uneven filling of the orbitals or slight distortion can give a site a gradient or an asymmetry that the structure's symmetry forbids. Where it makes a site's atoms differ, the largest is given. An NQR line leaves out the hyperfine field of that order, which would split it.", "The remaining notes are on the crystal's structure and ground state.", "r²SCAN puts the magnetic metals Cr, Fe and Co too low in energy beside many of their compounds, so one that has been made can seem unstable, most of all where that element is among its competing phases.", "r²SCAN can give a metal moments that are too large, or that the real one lacks, and can choose the wrong order."], "caution": "Some of these results are doubtful; see the notes after them.", "structure": {"cell": {"a": 3.235, "c": 11.4}, "sites": [["Zr", "2g", 0, 0, 0.3311], ["Zr", "2h", 0.5, 0.5, 0.142], ["Co", "1a", 0, 0, 0], ["Au", "1d", 0.5, 0.5, 0.5]], "relaxed_in": "r²SCAN", "starting_structure": "a guess, made by putting other elements into a structure that a learned potential had relaxed, and scaling its cell"}, "values": {"sites": {"Zr1": {"Vzz_1e21_V_per_m2": 0.46, "asymmetry": 0.0, "isotope": "91Zr", "quadrupole_coupling_size_MHz": 1.95, "highest_NQR_line_MHz": 0.585}, "Zr2": {"Vzz_1e21_V_per_m2": 0.02}, "Co": {"Vzz_1e21_V_per_m2": -2.0, "asymmetry": 0.0, "isotope": "59Co", "quadrupole_coupling_size_MHz": 20.3, "highest_NQR_line_MHz": 4.35}, "Au": {"Vzz_1e21_V_per_m2": -18.3, "asymmetry": 0.0, "Vzz_axis": "along c", "isotope": "197Au", "quadrupole_coupling_size_MHz": 242, "highest_NQR_line_MHz": 121}}}, "ground_state": {"method": "r²SCAN", "program": "dft", "energy_above_hull_meV_per_atom": 31, "magnetic_order": "antiferromagnetic", "kind_of_order_is_decided_in_this_method": false}, "notes_on_the_results": {"notes": ["By Löwdin's projections in the DFT code, Au's d orbitals hold 9.58 electrons, and dxy + dx²−y² − (dxz + dyz)/2 − dz² is +0.01, with z along the axis of Vzz. These counts move charge from anions to cations, so they compare only between sites with like neighbours, and to about 0.03 electron. A positive imbalance makes Vzz more positive, but uneven p orbitals, which aren't counted, often outweigh it.", "The gradient at Au is less sure than the known error says. Those of linear gold(I) were 11 to 38% too small, and those of square-planar gold(III) up to 1.9 mm/s off, most of all where the measured one is near zero.", "At Zr1, Zr2 and Co, a coarser mesh of k-points may change the gradient by up to a quarter, or by 0.04 × 10²¹ V/m² where it is small.", "At Zr2 the asymmetry comes out as 0.00, and 91Zr's coupling and highest NQR line as 0.093 and 0.028 MHz. Only Vzz is given as a value, and it shows only that the gradient is near zero, since in a metal so small a one may be mostly the k-mesh's noise.", "The remaining notes are on the crystal's structure and ground state.", "The magnetic order is undecided, since the lowest states are too close to rank with confidence."]}, "run_times": {"this_property": ["r²SCAN single point with electric field gradients (12 atoms, 784 k-points, spin-polarised): 3.3 min on 4 vCPUs (Intel Xeon).", "r²SCAN single point with electric field gradients on a coarser k-mesh as a check (12 atoms, 484 k-points, spin-polarised): 1.9 min on 4 vCPUs (Intel Xeon).", "r²SCAN single point (12 atoms, 484 k-points, spin-polarised): 31 s on 16 vCPUs (Intel Xeon).", "Together these used 29 vCPU-minutes."]}}